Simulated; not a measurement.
{"formula": "BiAlF6", "space_group": "R-3", "property": "surface energy and band edges", "of": {"face": "(1 1 -2 0)", "termination": "F, with 2 F at 0.74 Å beneath it as cut"}, "method": {"name": "r²SCAN on a slab, with HSE06 for the band edges that are marked so", "program": "dft", "known_error": "In our tests on ten faces, ionisation energies were on average 0.4 eV off in HSE06 and 0.8 in r²SCAN, and up to 1.1 and 1.7 too low (MgO), and seven faces' affinities 0.3 and 0.4 eV off on average, and up to 0.9 and 1.2; the surface energy is untested."}, "notes": ["The band edges are the crystal's own, and leave out the face's states in the gap.", "The cut isn't flat, but goes round some atoms.", "The cut breaks 9.4 Bi–F (2.28 Å) bonds per nm², for the two new faces together.", "The slab is bare and stoichiometric. A learned potential (PET-OMat) chose its cut and starting positions, from which r²SCAN relaxed it, with its middle held. A reconstruction may have been missed.", "The remaining notes are on the crystal's structure and ground state.", "Without spin–orbit coupling, the gap in r²SCAN of a compound of Pb, Bi or Po can be far wider than the real one, as it is in PbTe and Bi₂Te₃.", "With spin–orbit coupling a gap in r²SCAN is usually too narrow, so it needn't be nearer the real one than the gap without."], "caution": "Some of these results are doubtful; see the notes after them.", "structure": {"cell": {"a": 5.199, "c": 14.19}, "sites": [["Bi", "3a", 0, 0, 0], ["Al", "3b", 0, 0, 0.5], ["F", "18f", 0.0044, 0.2856, 0.5739]], "relaxed_in": "r²SCAN", "starting_structure": "a calculated one from the Alexandria database", "slab": {"atoms": 48, "thickness_A": 15.6, "surface_cell": {"a": 5.6, "b": 7.64, "gamma": 84.2}}}, "values": {"surface_energy_J_per_m2": 0.58, "ionisation_energy_eV": 9.1, "electron_affinity_eV": 3.0, "ionisation_energy_hse06_eV": 9.82, "electron_affinity_hse06_eV": 2.75, "gap_at_face_eV": 5.53, "filled_surface_states_above_valence_top_eV": 0.22, "empty_surface_states_below_conduction_bottom_eV": 0.35, "tensile_surface_stress_averaged_over_directions_N_per_m": 0.0, "outer_atoms_move_out_from_slab_middle_A": {"F": -0.73}}, "ground_state": {"method": "r²SCAN", "program": "dft", "energy_above_hull_meV_per_atom": 52, "magnetic_order": "none"}, "notes_on_the_results": {"notes": ["Relaxing moves F atoms by up to 1.4 Å, so the values are of a face that has rearranged, and may no longer end as it was cut.", "The gap is wider than any in our tests, so the band edges may be off by more than in those.", "The surface stress isn't converged with thickness: a thinner slab gives 0.5 N/m.", "The values leave out spin–orbit coupling, which takes the crystal's gap from 6.10 to 5.07 eV, and can move both band edges.", "Another cut of this face, which the learned potential puts about as low or lower, wasn't calculated to the end or failed a check."]}, "run_times": {"this_property": ["The learned potential PET-OMat, first guess at the structure, which DFT may not use (8 atoms): 9 s on 4 vCPUs (Intel Xeon).", "The learned potential PET-OMat, screening and relaxations of candidate slabs, 3 runs (at most 128 atoms): from 1.7 min (1 face) to 15 min (14 faces) on 16 vCPUs, summing to 18 min.", "r²SCAN relaxation in a fixed cell, 6 runs (cell with vacuum): from 12 s (24 atoms, 12 k-points, 6 steps) to 29 s (32 atoms, 9 k-points, 14 steps) on 16 vCPUs (AMD EPYC), summing to 2.0 min.", "r²SCAN single point, 6 runs: from 7 s (8 atoms, 112 k-points) to 21 s (32 atoms, 6 k-points, cell with vacuum) on 4 vCPUs, summing to 72 s.", "r²SCAN single point, 5 runs (cell with vacuum): from 11 s (32 atoms, 12 k-points) to 15 s (48 atoms, 12 k-points) on 16 vCPUs (AMD EPYC), summing to 64 s.", "r²SCAN single point with band energies, 2 runs (cell with vacuum): 23 s (40 atoms, 16 k-points, bands at 38 k-points) and 32 s (48 atoms, 12 k-points, bands at 29 k-points) on 16 vCPUs (AMD EPYC).", "r²SCAN single point with band energies (8 atoms, 4×4×4 k-mesh, bands at 1 k-point): 4 s on 4 vCPUs (Intel Xeon).", "HSE06 single point (8 atoms, 4×4×4 k-mesh): 9 s on 16 vCPUs (AMD EPYC).", "HSE06 single point, 2 runs (cell with vacuum): 23 s (24 atoms, 9 k-points) and 23 s (32 atoms, 6 k-points) on 16 vCPUs (AMD EPYC).", "Together these used 6.3 vCPU-hours.", "These runs were for 4 cuts of its faces together."]}}